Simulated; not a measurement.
{"formula": "Ti5NbC5", "space_group": "C2/m", "property": "surface energy and work function", "of": {"face": "(0 0 1)", "terminations": ["Ti, with TiC at 0.97 Å beneath it as cut", "TiC, with C at 0.96 Å beneath it as cut"]}, "method": {"name": "r²SCAN on a slab", "program": "dft", "known_error": "In our r²SCAN tests, work functions were 0.2 eV too low on average and up to 0.7 (37 faces of 16 crystals), and five elements' mean surface energies within 21% of measurement; compounds' are untested."}, "notes": ["The surface stress is rough: in our test on one face of a metal, it went from 0.8 to 1.9 N/m with the mesh and the thickness.", "The cut breaks 42.5 Ti–Ti (2.98 to 3.20 Å), 18.9 Ti–C (2.11 to 2.17 Å) and 4.7 Ti–Nb (3.08 Å) bonds per nm², for the two new faces together.", "The slab's two sides differ, so its energy and stress are their means, and any pair of numbers is in the order of the terminations.", "The slab is bare and stoichiometric. A learned potential (PET-OMat) chose its cut and starting positions, from which r²SCAN relaxed it, with its middle held. A reconstruction may have been missed, and no other thickness was tried."], "values": {"mean_surface_energy_J_per_m2": 2.63, "work_function_eV": [2.77, 3.81], "mean_tensile_surface_stress_averaged_over_directions_N_per_m": 1.0, "outer_atoms_move_out_from_slab_middle_A": [{"Ti": -0.16}, {"Ti": -0.11, "C": -0.06}]}, "structure": {"cell": {"a": 9.738, "b": 4.353, "c": 6.166, "beta": 108.46}, "sites": [["Ti", "2a", 0, 0, 0], ["Ti", "4i", 0.3221, 0, 0.1695], ["Ti", "4i", 0.3288, 0, 0.6532], ["Nb", "2c", 0, 0, 0.5], ["C", "2d", 0, 0.5, 0.5], ["C", "4i", 0.1683, 0, 0.3298], ["C", "4i", 0.1684, 0, 0.8395]], "relaxed_in": "r²SCAN", "starting_structure": "a calculated one from the Alexandria database", "slab": {"atoms": 22, "thickness_A": 11.7, "surface_cell": {"a": 4.35, "b": 5.33, "gamma": 114.1}}}, "ground_state": {"method": "r²SCAN", "program": "dft", "energy_above_hull_meV_per_atom": 32, "magnetic_order": "none"}, "notes_on_the_results": {"notes": ["Another cut of this face gives 2.69 J/m²."]}, "run_times": {"this_property": ["The learned potential PET-OMat, first guess at the structure, which DFT may not use (11 atoms): 12 s on 4 vCPUs (AMD EPYC).", "The learned potential PET-OMat, screening and relaxations of candidate slabs, 3 runs (at most 112 atoms): from 34 s (1 face) to 4.0 min (15 faces) on 16 vCPUs, summing to 5.5 min.", "r²SCAN relaxation in a fixed cell, 4 runs (cell with vacuum): from 35 s (22 atoms, 81 k-points, 6 steps) to 56 s (44 atoms, 36 k-points, 6 steps) on 16 vCPUs (AMD EPYC), summing to 3.0 min.", "r²SCAN single point, 5 runs: from 43 s (11 atoms, 2,028 k-points) to 2.9 min (55 atoms, 54 k-points, cell with vacuum) on 4 vCPUs, summing to 10 min.", "r²SCAN single point, 3 runs (cell with vacuum): from 33 s (22 atoms, 169 k-points) to 68 s (33 atoms, 104 k-points) on 16 vCPUs (AMD EPYC), summing to 2.3 min.", "Together these used 3.6 vCPU-hours.", "These runs were for 4 cuts of its faces together."]}}